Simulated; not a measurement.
{"property": "binding of a point defect to a dislocation", "host": "InP", "host_structure": "zinc-blende", "dislocation": "30° Shockley partial", "burgers_vector": "1/6⟨112⟩, 2.41 Å long", "line": "⟨110⟩", "glide_plane": "{111}", "core": "P core", "form": "glide set, with its core atoms paired along the line", "defect": "Si in place of P", "series": ["Substitutes for P, and its vacancy, at the 30° Shockley partial (P core) in InP, by defect", "Si in place of P at the dislocations of InP, by dislocation"], "definition": "The defect's energy in the perfect crystal less that at its best place found at the core, each over the same cell without it, so that a positive value means attraction. The defect is defined by the atoms added and removed, and may take any shape. The main value has the Fermi level at the middle of each method's own gap, and on each side the charge that HSE06 makes stable there, among those found. The cores' own bands keep their filling.", "cell": "A periodic cell of 576 atoms, 16.7 Å long along the line, has two straight dislocations of opposite sign, joined by a ribbon of intrinsic stacking fault. Each lies 20 Å from the nearest other, and the cell was strained to cancel its mean stress, except along the line. The two cores are chemically unlike, and can carry opposite charges, which shifts each one's electrostatic potential. One dislocation takes the defect.", "method": "Plane-wave PAW DFT in our DFT code, at 0 K, with no vibrations or spin–orbit coupling. Every run has a cutoff of 330 eV (the middle of its fade, and below the program's default for many elements) and Gaussian smearing of 0.01 eV. r²SCAN relaxed the structures, at its own lattice. The values in HSE06 and a dielectric-dependent r²SCAN hybrid (10.3% exact exchange, which is 1/ε∞ in r²SCAN) are single points on those. Each supercell's energy follows our DFT code's search for lower electronic states, magnetic ones included. The reference is a perfect supercell of 576 atoms with the same length along the line. Forces are under 0.02 eV/Å, at the k-point (¼, ¼, ¼). Charged cells have Kumagai and Oba's correction, with r²SCAN's static permittivity (a mean of 12.7), and the two cells are aligned by the potential at the atoms farthest from the cores. A charge counts only where our own test finds its carriers bound to the defect, and not spread through the cell or along a core. A carrier that only a hybrid's own relaxation would trap is missed.", "search": "At the core the learned potential PET-MAD made 64 relaxations, from unlike sites and from random leaps. At each charge of the main search another learned potential relaxed 44 starts. DFT relaxed 10 structures: the lowest of those and some sites picked for their strain or bonding, and at other charges its own lowest and some with a bond opened. The perfect crystal was searched likewise, with 5 in DFT.", "known_errors": "This kind of calculation missed its small check against measurements. In Si, r²SCAN binds neutral O 44% and neutral B 90% more strongly than measured, and neutral Au 53% more weakly, though measurements average over sites. A weaker check of sites, mostly against images of nitride alloys, passed with 9 of 10: in eight cases in GaN, AlN and diamond (four from one experiment) r²SCAN puts the solute on the observed side of the core, as its size alone would, and in GaN it picks the dislocation that gathers more Al, but not the one that gathers more Mg. Binding energies in other hosts, and the charge levels, are unchecked. In 15 repeats, a cell with 1.8 times the atoms changed r²SCAN's binding by 0.025 eV (3%) on average, and by up to 0.08 eV (20%) for a charged dopant in GaAs. In 5, a longer line changed it by 0.016 eV (1%) on average. In 29 random cases, two searches from different seeds, one twice as wide and neither with exchanges of atoms, gave main values within 0.05 eV in 25. For a vacancy and an interstitial in SiC they differed by 0.6 and 0.7 eV (19 and 66%). In 6 cases the energy at some charge differed by over 0.1 eV, so the other charges and the levels are less sure. On 67 bindings in 14 semiconductors, r²SCAN in VASP differed by 0.024 eV (2%) on average, and at most by 0.18 eV (43%), for Cu in InP. That leaves out five in which VASP ended in another spin state, and those in which it gave no value. In 58 tests of r²SCAN, PBEsol and RPBE on small cells, these settings gave forces within 0.5% of those at 600 eV with the default cores.", "doubts": ["A charged defect's binding here includes the electrostatic potential of a charged line, which depends on the distance to the other core, and in a real crystal on its screening."], "charge": {"at_the_core": -1, "in_the_perfect_crystal": -1}, "binding_energy_eV": {"r²SCAN": 0.71, "HSE06": 0.73, "dielectric-dependent r²SCAN hybrid": 0.74}, "agreement": "All find attraction. They span 0.03 eV, or 4% of their mean size.", "by_charge": {"+1": {"r²SCAN at the core": "changes the other dislocation's bonds, probably by passing carriers to it", "r²SCAN in the perfect crystal": "leaves holes in a band"}, "0": {"r²SCAN at the core": "leaves holes in a band", "r²SCAN in the perfect crystal": "4 In at 2.54–2.57 Å, 1.0 μB"}, "−1": {"r²SCAN at the core": "1 P + 3 In at 2.33–2.60 Å, 0.0 μB", "r²SCAN in the perfect crystal": "4 In at 2.53 Å, 0.0 μB", "binding_eV": {"r²SCAN": 0.71, "HSE06": 0.73}}}, "charge_levels": {"about": "Transitions between the charges that count, in eV above the perfect crystal's valence edge, so with no shallow, hydrogen-like ones. HSE06 has only the charges that r²SCAN makes stable in or near its gap, at the core or in the crystal. The core's are given only within the window in which the clean core stays neutral, as judged by the clean array's bands and by opening a bond to trap two carriers.", "r²SCAN": {"crystal's_gap": 1.03, "in_the_perfect_crystal": {"0/−1": 0.08}, "window": [0.49, 0.99], "at_the_core": "none found", "binding_eV_with_the_Fermi_level_at_the_window's_ends": [0.71, 0.71]}, "HSE06": {"crystal's_gap": 1.36, "in_the_perfect_crystal": {"0/−1": 0.14}, "window": [0.55, 1.29], "at_the_core": "none found", "binding_eV_with_the_Fermi_level_at_the_window's_ends": [0.73, 0.73]}}, "by_place": {"about": "r²SCAN's binding at each unlike place that it relaxed, with the charge −1 there and in the perfect crystal.", "columns": ["x from the core's middle (Å)", "y", "the clean site's volume (% over the crystal's)", "nearest atoms", "binding (eV)"], "rows": [[-0.2, -0.5, -3.5, "1 P + 3 In at 2.33–2.60 Å", 0.71], [-0.2, -0.5, -4.3, "1 P + 3 In at 2.33–2.60 Å", 0.7], [-3.4, -0.4, 5.1, "4 In at 2.56–2.58 Å", 0.36], [-2.0, 3.0, 5.9, "4 In at 2.56–2.58 Å", 0.31], [10.1, 9.9, 0.0, "4 In at 2.53–2.54 Å", 0.01, "between the dislocations"], [1.1, -4.0, -5.0, "4 In at 2.49–2.52 Å", -0.11]]}, "structures_in_r²SCAN": {"about": "Of the main states. Atoms are given in Å from the guest, with z along the line, and at the core y normal to {111}. The crystal's nearest neighbours are 2.56 Å apart. A Löwdin charge depends on its basis, and suits only a comparison of the two places.", "clean_core": {"period_ang": 8.35, "in_8.35_ang_of_line": {"rings_of_3_4_5_or_7_atoms": {"5": 3}, "atoms_without_their_four_usual_neighbours": {"P bonded to 3 In and 1 P": 2}}, "shortest_and_longest_bonds_ang": {"In–P": [2.51, 2.68], "P–P": [2.24, 2.24]}, "least_and_greatest_bond_angle_deg": [89, 127]}, "at_the_core": {"ang_from_the_core's_middle": 0.6, "side": "the extra half-plane's (compressed)", "clean_site's_Voronoi_volume_percent_over_the_crystal's": -3.5, "clean_site's_neighbours": {"In": 3, "P": 1}, "electron's_potential_energy_at_the_clean_site_over_the_far_atoms'_eV": -0.64, "nearest_atoms": "1 P + 3 In at 2.33–2.60 Å", "ang_off_its_site": 0.02, "host_atoms_that_moved_over_0.3_bonds": 0, "Lowdin_charge_e": -0.11, "moment_added_to_the_cell_muB": 0.0, "charge_correction_eV": 0.05, "atoms": ["Si 0.00 0.00 0.00", "P -0.04 0.00 -2.33", "In 2.24 1.02 0.51", "In -0.02 -2.42 0.84", "In -2.07 1.05 1.17", "P -3.59 0.20 -0.77", "In -2.29 1.05 -2.77", "P 1.24 -3.44 -1.15", "P 3.55 0.16 -1.51", "In -0.04 -2.47 -3.09", "P 1.94 3.56 0.07", "In 2.11 1.01 -3.45", "P -2.42 -3.29 1.13", "P 3.29 0.20 2.73", "P -1.86 3.58 1.76", "In -3.61 -2.36 -0.89", "In 3.55 -2.39 -1.36", "P 1.08 -3.17 3.03"]}, "in_the_perfect_crystal": {"nearest_atoms": "4 In at 2.53 Å", "ang_off_its_site": 0.0, "host_atoms_that_moved_over_0.3_bonds": 0, "Lowdin_charge_e": -0.29, "moment_added_to_the_cell_muB": 0.0, "charge_correction_eV": 0.05, "atoms": ["Si 0.00 0.00 0.00", "In -1.20 0.84 2.07", "In -1.19 0.85 -2.07", "In 2.39 0.84 0.00", "In 0.00 -2.53 0.00", "P -0.01 0.01 4.19", "P -0.01 0.01 -4.19", "P 2.44 3.42 0.00", "P -3.63 0.01 -2.11", "P -2.41 -3.44 0.00", "P 1.21 -3.44 2.09", "P -1.22 3.42 2.11", "P -3.63 0.01 2.11", "P -1.22 3.42 -2.11", "P 3.64 0.01 -2.09", "P 1.21 -3.44 -2.09", "P 3.64 0.01 2.09"]}}, "run_times": ["r²SCAN relaxation of the host alone in the dipole's cell, with a search for lower electronic states, in our DFT code (576 atoms): 53 s on one H100.", "a search of a defect's sites and shapes, with the learned potential PET-MAD, 2 runs (576 atoms): 136 to 238 s each on 16 vCPUs (AMD EPYC, Intel Xeon).", "r²SCAN relaxation of the defect in the dipole's cell, with a search for lower electronic states, in our DFT code, 10 runs (576 atoms): 50 to 407 s each on one H100.", "relaxations with a learned potential, and not DFT, 6 runs (576 atoms): 5 to 7 s each on one shared H100.", "HSE06 single point of the defect in the dipole's cell, with a search for lower electronic states, in our DFT code (576 atoms): 123 s on one H100.", "HSE06 single point of the host alone in the dipole's cell, with a search for lower electronic states, in our DFT code (576 atoms): 116 s on one H100.", "r²SCAN relaxation of carriers that the clean core traps, in the dipole's cell, with a search for lower electronic states, in our DFT code, 2 runs (576 atoms): 64 to 370 s each on one H200.", "HSE06 single point of carriers that the clean core traps, in the dipole's cell, with a search for lower electronic states, in our DFT code (576 atoms): 123 s on one H100.", "dielectric-dependent r²SCAN hybrid single point of the defect in the dipole's cell, with a search for lower electronic states, in our DFT code (576 atoms): 152 s on one H100.", "dielectric-dependent r²SCAN hybrid single point of the host alone in the dipole's cell, with a search for lower electronic states, in our DFT code (576 atoms): 146 s on one H200.", "r²SCAN relaxation of the host alone in the perfect supercell, with a search for lower electronic states, in our DFT code (576 atoms): 46 s on one H100.", "r²SCAN relaxation of the defect in the perfect supercell, with a search for lower electronic states, in our DFT code, 5 runs (576 atoms): 54 to 109 s each on one H100.", "HSE06 single point of the defect in the perfect supercell, with a search for lower electronic states, in our DFT code, 2 runs (576 atoms): 117 to 177 s each on one H100.", "HSE06 single point of the host alone in the perfect supercell, with a search for lower electronic states, in our DFT code (576 atoms): 111 s on one H200.", "dielectric-dependent r²SCAN hybrid single point of the defect in the perfect supercell, with a search for lower electronic states, in our DFT code (576 atoms): 161 s on one H100.", "dielectric-dependent r²SCAN hybrid single point of the host alone in the perfect supercell, with a search for lower electronic states, in our DFT code (576 atoms): 148 s on one H200."]}